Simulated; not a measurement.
{"formula": "LiLaNp2O8", "space_group": "Cmmm", "property": "Mössbauer parameters", "of": {"nucleus": "237Np"}, "method": {"name": "r²SCAN", "program": "dft", "known_error": "In our tests its isomer shifts missed 6 measured ones by 6 mm/s on average, of a range of 92."}, "notes": ["The parameters are for atoms at rest. They are calculated with harder PAW data than usual. Velocities are for the γ ray of 59.54 keV. They are calculated without the U, on the structure and in the magnetic order that r²SCAN+U gave. The coupling is eQVzz, for the ground level's tabulated quadrupole moment Q of +3886 mb (Stone, IAEA, INDC(NDS)-0833, 2021).", "The isomer shift is against NpAl₂, from the density at the nucleus by a straight line that is fitted to the measured shifts of 6 sites. So few sites, of which only one is in a metal, make the known error itself unsure. The one of Np(VI) was missed by 16 mm/s when it was left out of the fit. We haven't compared this nucleus's calculated couplings with measured ones.", "Spin–orbit coupling is left out, which can move the gradients at and beside Np. In our tests it moved some heavy elements' by next to nothing, and Bi's in Bi₂Se₃ by over half.", "The gradients are those of the magnetic state, whose order, uneven filling of the orbitals or slight distortion can give a site a gradient or an asymmetry that the structure's symmetry forbids.", "The remaining notes are on the crystal's structure and ground state.", "The ground state's moments on neptunium are the spins alone, without the orbital moments that spin–orbit coupling brings. The real moments on neptunium, and their order, may be quite different, or they may vanish.", "With spin–orbit coupling a gap in r²SCAN+U is usually too narrow, so it needn't be nearer the real one than the gap without.", "r²SCAN+U can choose the wrong magnetic order, or give one to a crystal that really has none."], "caution": "The crystal's structure or ground state is in some doubt; see the notes after the results.", "values": {"sites": {"Np": {"isomer_shift_mm_per_s": -55, "quadrupole_coupling_mm_per_s": null}}}, "structure": {"cell": {"a": 6.862, "b": 7.357, "c": 7.002}, "sites": [["Li", "2a", 0, 0, 0], ["La", "2d", 0, 0, 0.5], ["Np", "4l", 0, 0.5, 0.2406], ["O", "4i", 0, 0.3261, 0], ["O", "4j", 0, 0.3252, 0.5], ["O", "8o", 0.2209, 0, 0.2349]], "relaxed_in": "r²SCAN+U (U = 1 eV on Np)", "starting_structure": "a calculated one from the Alexandria database"}, "ground_state": {"method": "r²SCAN+U", "program": "dft", "energy_above_hull_meV_per_atom": 56, "magnetic_order": "antiferromagnetic"}, "notes_on_the_results": {"notes": ["At Np the calculation gives a quadrupole coupling eQVzz of −161.77 mm/s, from Vzz = −82.7 along c and η = 0.28, with Vzz in 10²¹ V/m².", "No quadrupole coupling is given as a value, since the f shell may be partly filled, and this calculation can't be relied on for which of its orbitals are filled.", "No hyperfine field is given, since at Np it usually comes mostly from the 5f electrons' orbital moment, which needs spin–orbit coupling.", "The remaining notes are on the crystal's structure and ground state.", "The electrons with a U may settle in several states, and this is the lowest that a search found in this cell."]}, "run_times": {"this_property": ["r²SCAN single point, 2 runs (12 atoms, spin-polarised): 63 s (60 k-points) and 2.8 min (216 k-points) on 4 vCPUs (Intel Xeon).", "r²SCAN single point with electric field gradients (12 atoms, 216 k-points, spin-polarised, 800 eV cutoff): 7.6 min on 4 vCPUs (Intel Xeon).", "Together these used 46 vCPU-minutes."]}}